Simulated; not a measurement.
{"formula": "TlBr", "space_group": "Pm-3m", "property": "the optical frequencies, with the atoms that move in each", "method": {"name": "lattice dynamics at Γ, starting from the crystal as relaxed in HSE06", "program": "our DFT code", "run_in": "HSE06", "as_run": ["Our DFT code calculated the vibrations at Γ by perturbation theory in HSE06, for the relaxed crystal."], "by_quantity": ["highest phonon at Γ without LO–TO splitting: HSE06; too near zero to be told from an imaginary frequency"], "in_general": "The harmonic frequencies at the zone centre of the primitive cell are calculated in the ground state's own method and magnetic order, for a metal or an insulator. They leave out the longitudinal shift, anharmonicity and the rest of the zone, so they can't show that a crystal is stable. Against 15 or more crystals' measurements, r²SCAN's and HSE06's highest frequency was typically 2 or 3% off, more if soft. Our DFT code gives the force constants, or VASP the forces on displaced atoms, from which our own scripts take them. The scripts impose the crystal's symmetry and the acoustic sum rule, and find the modes."}, "notes": ["Our DFT code calculated the vibrations at Γ by perturbation theory in HSE06, for the relaxed crystal."], "values": {"lowest_optical_vibration_at_Γ_in_cm⁻¹": 20, "highest_vibration_at_Γ_without_the_longitudinal_shift_in_cm⁻¹": 20}, "structure": {"cell": {"a": 4.033}, "sites": [["Tl", "1a", 0, 0, 0], ["Br", "1b", 0.5, 0.5, 0.5]], "relaxed_in": "HSE06", "starting_structure": "a measured one from the Crystallography Open Database"}, "notes_on_the_results": {"notes": ["Optical vibrations at Γ in cm⁻¹: 20 (×3). Its kinetic energy is 72% Br and 28% Tl. In a polar crystal these are the transverse frequencies.", "Each element's frequency in cm⁻¹, if one of its atoms moved in every primitive cell, all in step, with the other atoms held, as a root mean square over sites and directions: Tl 10 and Br 17. The root mean square of all the frequencies at Γ, with the three acoustic ones as zero, is 14 cm⁻¹."]}, "run_times": {"this_calculation": ["Our DFT code, HSE06 DFPT Γ-point phonons with their ground state (2 atoms, 256 k-points): 83 s on 16 vCPUs (Intel Xeon)."]}}